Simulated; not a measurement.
{"material": "amorphous SiO₂/largely crystalline HfO₂ with an oxide layer of 75% Sm and 25% Rb", "family": "dipole layers between amorphous silica and largely crystalline hafnia", "design": {"dopant": "Rb", "codopant": "Sm", "share": 75}, "added_cations_1e14_per_cm2": {"Rb": 1.81, "Sm": 5.44}, "method": "Learned potentials made this structure. NEP89 quenched the two films, and PET-MAD relaxed them, and then, with every mass set to 25 u, melted the middle of the stack at 5000 K, held it at 3200 K for 4.5 ps, cooled it to 1400 K in 9 ps and then to 100 K, and relaxed it. r²SCAN in our DFT code at 500 eV (PAW, Γ point, dipole correction) then relaxed it for up to 12 steps, towards 0.12 eV/Å. Atoms tagged 0 stayed where the potentials put them, and those tagged 2 moved as one body. The undoped stacks' and crystalline oxides' values were calculated beforehand in our DFT code, with the same PAW files. A threshold shift is the vacuum step of a blank, which is the same stack with a layer of HfO₂, less this stack's. The learned potential is poor for open 4f shells, so it melted Y in place of Sm, and only the DFT relaxation tells the two apart. There Sm is trivalent, with its 4f electrons held in the core, so their levels are left out of the gap.", "check_against_measurements": "This method missed its check: for six elements, differences between mean shifts were 0.32 V off, where 0.25 was allowed and predicting no change gives 0.44. That supports a large change's direction, and not its size. The other quantities are unchecked. No measured shift was compared for Rb. No measured shift was compared for Sm.", "limits": "There is no silicon channel, gate metal or fixed charge, and the layer was put at the interface by hand. The potentials have no explicit long-range electrostatics. PET-MAD's energies favour large dipoles more than r²SCAN's do, so it probably exaggerates differences between layers. The slab's free faces can set its gap. The melt's height is fixed by an assumed volume for each oxide, which the added thickness mostly repeats.", "note": "This is one small glass. Its step scatters from glass to glass by 0.6 to 1.2 V, depending on the layer, so only the mean of many is a prediction. A state's shares are as our DFT code divides it among the atoms, and another division would give other shares.", "caution": "Some of these results are doubtful; see the notes after them.", "zero_of_the_shifts": "The blank only adds HfO₂ to HfO₂, which should shift nothing, yet its vacuum step lies 0.26 ± 0.05 V from that of the stack with no layer, for an unknown cause. So the zero of these shifts is unsure by about that much, and those from the blank were mostly more negative than the measured ones.", "threshold_shift_of_all_cells_V": {"mean": -0.799, "standard_error": 0.088, "cells": 126, "mean_from_the_stack_with_no_layer": -0.53}, "r2SCAN": {"vacuum_step_hafnia_less_silica_eV": -1.07, "slab_gap_eV": 4.479, "highest_filled_state_shares": {"O": 0.95, "Si": 0.01, "Hf": 0.02, "Sm": 0.01, "Rb": 0.0}, "lowest_empty_state_shares": {"O": 0.53, "Si": 0.02, "Hf": 0.24, "Sm": 0.15, "Rb": 0.05}, "threshold_shift_V": -0.784, "largest_force_left_eV_per_angstrom": 0.106, "dopants": {"Rb": {"effective_coordination_number": 5.49, "oxygen_bond_angstrom": 2.906, "share_of_its_oxygens_on_Si": 0.5, "share_of_its_oxygens_on_Hf": 0.5}, "Sm": {"effective_coordination_number": 5.38, "oxygen_bond_angstrom": 2.327, "share_of_its_oxygens_on_Si": 0.38, "share_of_its_oxygens_on_Hf": 0.62}}, "Si_O_Si_bridges": 43, "oxygens_on_one_Si": 10, "O_O_bonds": 0}, "structure_from_the_learned_potentials": {"cell_angstrom": [10.5, 10.5, 29.0], "elements": "O O O O O O O O O O Si O O Si O Si O Si Si Si O O Si O Si Si O O O O O O O O O Si Si Si Si O O O O Si Si Si Si O O O O O O Si O Si Si Si O Si Si O O O Si O O O O O O O Hf O O Hf O O O Hf Hf O Hf O Hf Hf Hf Hf O Hf O O Hf O O O Hf Hf Hf O O O O O O O O O O O O Hf Hf O Hf Hf O O O Hf O O Hf O O O O O Hf O O O O O O Hf O O Hf O O O O Hf Sm O O O Sm O O O Sm Sm Sm O Sm O Rb O Rb O", "tags": "000000101001100110010111001110000001011111110011010100101011101010111111111211222211112211212122112222211112221211221211111121212122122122112222111111111111111111", "positions_angstrom": [[5.554, 1.892, 6.196], [6.562, 4.452, 5.688], [10.26, 9.547, 7.633], [0.335, 1.472, 8.752], [4.855, 10.169, 7.56], [3.696, 0.195, 5.22], [6.189, 5.623, 10.054], [0.95, 10.071, 5.307], [0.829, 5.402, 15.201], [6.982, 8.707, 7.661], [5.445, 3.518, 6.49], [2.453, 1.238, 14.638], [5.474, 1.622, 10.919], [2.313, 3.588, 6.124], [0.058, 5.784, 7.899], [3.432, 7.523, 9.553], [1.057, 5.128, 12.556], [0.138, 5.9, 6.284], [1.889, 1.726, 8.356], [5.121, 5.744, 11.284], [4.656, 7.613, 8.466], [2.07, 6.948, 8.912], [0.049, 5.474, 13.785], [7.984, 3.802, 9.682], [2.177, 0.62, 5.68], [10.296, 10.442, 8.962], [4.653, 8.258, 14.78], [2.411, 10.48, 12.134], [9.803, 10.327, 12.535], [8.821, 9.131, 5.603], [3.919, 3.954, 6.032], [5.776, 3.847, 8.08], [0.394, 7.495, 5.935], [2.238, 0.575, 7.288], [6.264, 9.827, 5.42], [5.919, 0.049, 11.176], [7.304, 8.705, 6.048], [5.563, 2.802, 12.034], [0.796, 6.033, 9.312], [9.932, 6.888, 13.193], [8.948, 10.345, 9.831], [3.793, 6.448, 10.699], [3.297, 9.039, 10.088], [0.901, 3.936, 11.458], [7.601, 5.665, 6.13], [6.919, 4.729, 8.884], [8.766, 9.896, 11.398], [5.105, 9.858, 12.333], [7.612, 5.646, 7.753], [8.456, 5.534, 11.592], [9.173, 5.46, 5.684], [8.516, 8.27, 11.5], [2.057, 3.175, 7.671], [10.387, 9.056, 6.091], [0.893, 9.826, 10.01], [5.102, 0.3, 6.076], [5.348, 6.859, 14.201], [5.566, 8.991, 8.426], [1.167, 4.596, 10.001], [2.366, 10.298, 10.528], [8.364, 3.944, 11.264], [7.103, 7.134, 5.593], [5.522, 6.647, 12.567], [1.957, 2.213, 5.258], [9.335, 6.894, 11.639], [1.336, 4.87, 5.774], [5.96, 9.636, 9.848], [6.812, 6.712, 14.875], [4.764, 4.204, 11.739], [10.389, 6.828, 10.407], [2.703, 1.206, 9.694], [7.417, 0.176, 11.811], [1.614, 3.138, 18.609], [10.438, 1.712, 15.176], [8.419, 6.943, 20.115], [1.359, 7.179, 22.248], [6.806, 1.32, 18.07], [10.274, 4.062, 18.002], [8.359, 5.814, 23.724], [10.109, 4.514, 23.353], [4.861, 1.93, 22.251], [4.861, 5.811, 23.72], [8.34, 8.076, 18.449], [8.555, 1.669, 20.017], [1.499, 0.978, 16.404], [1.19, 8.225, 18.217], [6.607, 9.763, 23.35], [6.612, 4.518, 23.351], [8.465, 4.351, 19.792], [10.058, 0.277, 19.558], [6.608, 8.29, 21.958], [2.961, 7.208, 17.994], [1.358, 1.928, 22.252], [1.303, 7.06, 20.054], [1.358, 8.619, 23.773], [8.357, 0.561, 23.727], [4.942, 2.167, 17.68], [10.1, 5.556, 19.61], [10.107, 9.765, 23.351], [3.11, 3.04, 21.966], [10.109, 3.04, 21.965], [8.356, 8.62, 23.77], [4.862, 3.371, 23.777], [6.657, 9.09, 17.969], [2.029, 9.548, 16.805], [4.989, 3.253, 16.064], [6.344, 3.774, 18.273], [4.856, 0.561, 23.723], [10.109, 8.29, 21.961], [3.109, 8.292, 21.961], [2.919, 1.472, 18.027], [8.358, 7.178, 22.245], [3.043, 5.878, 19.568], [7.204, 6.447, 17.713], [4.858, 7.179, 22.246], [3.11, 4.514, 23.353], [1.391, 1.752, 20.154], [1.36, 5.81, 23.721], [3.472, 4.103, 18.63], [6.483, 0.004, 19.546], [4.556, 5.518, 14.761], [8.292, 3.485, 16.416], [10.284, 3.673, 15.893], [1.399, 9.697, 19.613], [8.36, 3.371, 23.777], [9.887, 9.38, 17.948], [10.106, 5.762, 21.765], [4.79, 6.684, 20.117], [8.359, 1.928, 22.252], [4.862, 1.58, 19.986], [1.358, 3.368, 23.78], [3.101, 0.513, 21.766], [1.782, 3.133, 16.447], [3.109, 5.763, 21.766], [10.105, 0.512, 21.767], [3.084, 0.366, 19.758], [4.858, 8.619, 23.774], [6.606, 0.513, 21.766], [8.231, 2.936, 18.421], [4.549, 9.639, 19.24], [1.356, 0.56, 23.725], [6.611, 5.763, 21.763], [6.612, 3.041, 21.963], [3.107, 9.766, 23.351], [4.559, 8.846, 17.102], [8.3, 9.617, 19.89], [9.851, 3.287, 11.489], [7.178, 3.242, 12.15], [6.566, 4.969, 16.177], [4.748, 0.415, 16.355], [4.945, 2.25, 13.438], [9.463, 4.3, 14.086], [6.585, 5.521, 19.595], [0.844, 1.215, 13.049], [4.111, 10.434, 14.023], [1.346, 4.581, 19.955], [3.476, 3.609, 14.615], [0.077, 1.493, 17.942], [7.622, 1.553, 14.457], [1.844, 2.804, 12.039], [8.754, 8.618, 14.875], [10.122, 6.877, 18.032]]}, "structure_after_r2SCAN": {"cell_angstrom": [10.5, 10.5, 29.0], "elements": "O O O O O O O O O O Si O O Si O Si O Si Si Si O O Si O Si Si O O O O O O O O O Si Si Si Si O O O O Si Si Si Si O O O O O O Si O Si Si Si O Si Si O O O Si O O O O O O O Hf O O Hf O O O Hf Hf O Hf O Hf Hf Hf Hf O Hf O O Hf O O O Hf Hf Hf O O O O O O O O O O O O Hf Hf O Hf Hf O O O Hf O O Hf O O O O O Hf O O O O O O Hf O O Hf O O O O Hf Sm O O O Sm O O O Sm Sm Sm O Sm O Rb O Rb O", "tags": "000000101001100110010111001110000001011111110011010100101011101010111111111211222211112211212122112222211112221211221211111121212122122122112222111111111111111111", "positions_angstrom": [[5.554, 1.892, 6.196], [6.562, 4.452, 5.688], [10.26, 9.547, 7.633], [0.335, 1.472, 8.752], [4.855, 10.169, 7.56], [3.696, 0.195, 5.22], [6.199, 5.663, 10.002], [0.95, 10.071, 5.307], [0.889, 5.53, 15.073], [6.982, 8.707, 7.661], [5.445, 3.518, 6.49], [2.316, 1.394, 14.532], [5.567, 1.736, 10.795], [2.313, 3.588, 6.124], [0.058, 5.784, 7.899], [3.413, 7.536, 9.523], [1.022, 5.336, 12.462], [0.138, 5.9, 6.284], [1.889, 1.726, 8.356], [5.115, 5.793, 11.199], [4.656, 7.613, 8.466], [2.047, 7.03, 8.842], [0.043, 5.678, 13.712], [7.994, 3.809, 9.689], [2.177, 0.62, 5.68], [10.296, 10.442, 8.962], [4.587, 8.34, 14.593], [2.299, 10.537, 12.102], [9.745, 10.235, 12.481], [8.821, 9.131, 5.603], [3.919, 3.954, 6.032], [5.776, 3.847, 8.08], [0.394, 7.495, 5.935], [2.238, 0.575, 7.288], [6.264, 9.827, 5.42], [5.901, 0.14, 11.087], [7.304, 8.705, 6.048], [5.631, 2.849, 11.98], [0.798, 6.106, 9.28], [9.914, 7.074, 13.103], [8.934, 10.4, 9.81], [3.735, 6.392, 10.616], [3.291, 9.035, 10.102], [0.969, 4.089, 11.444], [7.601, 5.665, 6.13], [6.919, 4.729, 8.884], [8.683, 9.886, 11.345], [4.958, 9.97, 12.138], [7.612, 5.646, 7.753], [8.498, 5.569, 11.547], [9.173, 5.46, 5.684], [8.392, 8.272, 11.347], [2.057, 3.175, 7.671], [10.387, 9.056, 6.091], [0.889, 9.811, 9.986], [5.102, 0.3, 6.076], [5.345, 7.005, 14.002], [5.566, 8.991, 8.426], [1.209, 4.68, 9.966], [2.351, 10.294, 10.512], [8.416, 3.978, 11.259], [7.103, 7.134, 5.593], [5.527, 6.809, 12.376], [1.957, 2.213, 5.258], [9.306, 6.972, 11.559], [1.336, 4.87, 5.774], [6.0, 9.684, 9.799], [6.813, 6.926, 14.664], [4.835, 4.265, 11.731], [10.382, 6.912, 10.348], [2.697, 1.211, 9.697], [7.365, 0.189, 11.809], [1.57, 3.29, 18.448], [10.312, 1.83, 15.04], [8.344, 7.028, 19.92], [1.284, 7.299, 22.058], [6.792, 1.398, 17.861], [10.254, 4.237, 17.814], [8.284, 5.933, 23.534], [10.034, 4.634, 23.162], [4.786, 2.05, 22.061], [4.786, 5.93, 23.53], [8.283, 8.191, 18.284], [8.438, 1.739, 19.853], [1.377, 1.099, 16.268], [1.109, 8.352, 17.995], [6.532, 9.883, 23.16], [6.537, 4.637, 23.161], [8.423, 4.427, 19.58], [9.997, 0.386, 19.394], [6.532, 8.41, 21.768], [2.863, 7.323, 17.795], [1.283, 2.048, 22.062], [1.201, 7.201, 19.85], [1.283, 8.739, 23.583], [8.282, 0.681, 23.537], [4.902, 2.221, 17.446], [10.022, 5.674, 19.418], [10.032, 9.884, 23.161], [3.035, 3.16, 21.776], [10.034, 3.16, 21.774], [8.281, 8.74, 23.58], [4.787, 3.49, 23.587], [6.647, 9.242, 17.814], [1.903, 9.654, 16.548], [4.876, 3.341, 15.868], [6.314, 3.812, 18.014], [4.78, 0.681, 23.532], [10.034, 8.41, 21.771], [3.034, 8.411, 21.77], [2.847, 1.588, 17.83], [8.283, 7.298, 22.055], [2.935, 6.029, 19.399], [7.086, 6.614, 17.486], [4.783, 7.298, 22.056], [3.035, 4.634, 23.163], [1.335, 1.876, 19.963], [1.285, 5.929, 23.531], [3.398, 4.286, 18.469], [6.464, 0.141, 19.384], [4.58, 5.647, 14.532], [8.281, 3.515, 16.234], [10.238, 3.8, 15.754], [1.36, 9.835, 19.37], [8.285, 3.491, 23.587], [9.811, 9.518, 17.76], [10.031, 5.881, 21.575], [4.671, 6.865, 19.928], [8.284, 2.047, 22.062], [4.802, 1.72, 19.781], [1.283, 3.488, 23.59], [3.026, 0.632, 21.576], [1.687, 3.243, 16.299], [3.034, 5.883, 21.576], [10.03, 0.632, 21.577], [3.049, 0.492, 19.568], [4.783, 8.738, 23.584], [6.531, 0.632, 21.576], [8.202, 2.993, 18.231], [4.524, 9.764, 19.117], [1.281, 0.68, 23.535], [6.536, 5.882, 21.573], [6.537, 3.161, 21.773], [3.032, 9.886, 23.161], [4.588, 8.816, 16.963], [8.265, 9.705, 19.742], [9.938, 3.341, 11.492], [7.249, 3.273, 12.167], [6.55, 5.04, 15.891], [4.745, 0.496, 16.228], [4.966, 2.261, 13.329], [9.406, 4.557, 14.014], [6.443, 5.579, 19.37], [0.655, 1.368, 12.906], [3.973, 10.507, 13.918], [1.265, 4.709, 19.81], [3.319, 3.748, 14.341], [-0.071, 1.654, 17.8], [7.411, 1.432, 14.632], [1.959, 3.043, 12.116], [8.775, 8.762, 14.81], [10.04, 6.999, 17.818]]}, "notes_on_the_results": {"known_limit": "Where our DFT code holds a lanthanide's 4f shell in the core, it uses pslibrary's PAW files with an added f projector. That projector was set by agreement with VASP, so a repeat in VASP isn't wholly independent. "}, "run_times": ["melt and quench of 2 cells with the learned potential PET-MAD, 64 runs (162 atoms): 2,104 to 6,999 s each on 4 vCPUs (AMD EPYC, Intel Xeon).", "r²SCAN relaxation in our DFT code, 127 runs (162 atoms): 196 to 1,359 s each on 16 vCPUs (AMD EPYC, Intel Xeon).", "HSE06 single point in our DFT code, 4 runs (162 atoms): 490 to 1,117 s each on 16 vCPUs (AMD EPYC, Intel Xeon)."]}